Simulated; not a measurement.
{"series": "Ru(C6H6)* → Ru(cyclo[CCHCHCHCHCH])* + H* (C6H6 is benzene, C6H6), on the clean faces of conductors", "what_changes": "the face", "about": "These values are gathered from the members' own records, and the series may have further members that aren't given here. A pair of members is compared in the methods that have both. The methods disagree on it if two put it in opposite orders, each by more than any stated margin, and it's otherwise too close to tell if one is within that margin. Signs are counted likewise. A percentage is null where the mean size is within the margin. Agreement between methods doesn't show that they're right.", "quantities": [{"quantity": "the reaction's energy, in eV", "methods_and_checks": ["Plane-wave PAW DFT. rev-vdW-DF2 made the structures and vibrations, from starts that learned potentials proposed, and r²SCAN+rVV10, optB88-vdW and RPBE are single points on those structures. optB88-vdW is close kin to rev-vdW-DF2, so their agreement shows little, and RPBE has no dispersion, so it binds large fragments too weakly. A star marks what is adsorbed. Each fragment is alone in its cell on a clean face, where a film that grows is crowded and rough. Energies are electronic, with no zero-point energy unless they say so. Against 9 binding energies of H, O and small molecules on Ru, Rh and Ir, derived from measurements, the mean absolute error was 0.33 eV (29% of the mean size) in rev-vdW-DF2, 0.49 (43%) in r²SCAN+rVV10, 0.33 (29%) in optB88-vdW and 0.29 (25%) in RPBE. In rev-vdW-DF2, all of them were too strong. RPBE's error is mostly that of NH₃ and two alkanes, which it binds too weakly or not at all. In rev-vdW-DF2, 7 differences between them of over 0.2 eV (0.61 on average) were 25% off, and 100% had the right sign. So rev-vdW-DF2 missed our pass mark (0.2 eV and 25%, with differences under 50% off and 85% right in sign). Trends between faces are barely tested. No measured case had a halogen, a precursor or a large ligand, or was on Mo or a compound. In all 26 whole reactions that were checked against tabulated enthalpies (of metal halides, carbonyls and RuO₄), all four methods put the way from the gaseous precursor to the film too far uphill, by a mean 1.6 to 1.9 eV a molecule (47% to 57% of the mean size). Their spread doesn't show this error, and how it's shared among the steps is unknown."], "members": [{"member": "CsCl-type RuSi(110)", "rev-vdW-DF2": 1.34, "r²SCAN+rVV10": 1.43, "optB88-vdW": 1.44, "RPBE": 1.68}, {"member": "Ru(0001)", "note": "Ru(cyclo[CCHCHCHCHCH])* has a ring that lies on the slab, and holds its Ru by only one carbon, so it's well on the way to splitting.", "rev-vdW-DF2": -0.22, "r²SCAN+rVV10": -0.34, "optB88-vdW": 0.0, "RPBE": 0.59}, {"member": "Ru(10-11)", "note": "Ru(C6H6)* has a ring that lies on the slab, and holds its Ru by only one carbon, so it's well on the way to splitting. Ru(cyclo[CCHCHCHCHCH])* has a ring that lies on the slab, and holds its Ru by only one carbon, so it's well on the way to splitting.", "rev-vdW-DF2": -0.31, "r²SCAN+rVV10": -0.38, "optB88-vdW": -0.31, "RPBE": -0.37}, {"member": "Ru(10-15)", "note": "Ru(cyclo[CCHCHCHCHCH])* has a ring that lies on the slab, and holds its Ru by only one carbon, so it's well on the way to splitting.", "rev-vdW-DF2": 0.02, "r²SCAN+rVV10": -0.07, "optB88-vdW": 0.12, "RPBE": 0.26}, {"member": "RuAl(100)", "rev-vdW-DF2": 1.01, "r²SCAN+rVV10": 1.23, "optB88-vdW": 0.95, "RPBE": 1.08}, {"member": "RuAl(110)", "note": "Ru(cyclo[CCHCHCHCHCH])* has a ring that lies on the slab, and holds its Ru by only one carbon, so it's well on the way to splitting.", "rev-vdW-DF2": -0.34, "r²SCAN+rVV10": -0.52, "optB88-vdW": -0.17, "RPBE": 0.25}], "agreement": {"margin": 0.05, "all methods but RPBE": {"on_each_member's_sign": {"agree": 4, "disagree": 1, "too_close_to_tell": 1}, "on_each_pair's_order": {"agree": 13, "disagree": 1, "too_close_to_tell": 1}}, "all methods": {"on_each_member's_sign": {"agree": 3, "disagree": 3}, "on_each_pair's_order": {"agree": 11, "disagree": 2, "too_close_to_tell": 2}}, "r²SCAN+rVV10 against rev-vdW-DF2": {"on_each_member's_sign": {"agree": 5, "disagree": 0, "too_close_to_tell": 1}, "on_each_pair's_order": {"agree": 13, "disagree": 0, "too_close_to_tell": 2}, "mean_difference": -0.025, "mean_absolute_difference_as_percent_of_the_mean_size": 23.8, "mean_absolute_difference_in_changes_between_members_as_percent_of_their_mean_size": 21.0}, "optB88-vdW against rev-vdW-DF2": {"on_each_member's_sign": {"agree": 4, "disagree": 0, "too_close_to_tell": 2}, "on_each_pair's_order": {"agree": 14, "disagree": 0, "too_close_to_tell": 1}, "mean_difference": 0.0883, "mean_absolute_difference_as_percent_of_the_mean_size": 20.1, "mean_absolute_difference_in_changes_between_members_as_percent_of_their_mean_size": 15.2}, "RPBE against rev-vdW-DF2": {"on_each_member's_sign": {"agree": 3, "disagree": 2, "too_close_to_tell": 1}, "on_each_pair's_order": {"agree": 12, "disagree": 1, "too_close_to_tell": 2}, "mean_difference": 0.332, "mean_absolute_difference_as_percent_of_the_mean_size": 65.1, "mean_absolute_difference_in_changes_between_members_as_percent_of_their_mean_size": 47.7}}}, {"quantity": "the barrier, as the rise from the reactants to the highest of them, the top and the products, in eV", "methods_and_checks": ["Plane-wave PAW DFT. rev-vdW-DF2 made the structures and vibrations, from starts that learned potentials proposed, and r²SCAN+rVV10, optB88-vdW and RPBE are single points on those structures. optB88-vdW is close kin to rev-vdW-DF2, so their agreement shows little, and RPBE has no dispersion, so it binds large fragments too weakly. A star marks what is adsorbed. Each fragment is alone in its cell on a clean face, where a film that grows is crowded and rough. Energies are electronic, with no zero-point energy unless they say so. Against 15 barriers of small molecules on Ru, Rh, Ir and NiAl, derived from measurements (three are those of functionals that match molecular beams, one of them RPBE), the mean absolute error was 0.41 eV (46% of the mean size) in rev-vdW-DF2, 0.50 (55%) in r²SCAN+rVV10, 0.35 (39%) in optB88-vdW and 0.16 (18%) in RPBE. On average rev-vdW-DF2 put the 7 from the gas 0.56 eV (77%) too low, the 5 splittings on the surface 0.29 eV (31%) too low and the 3 recombinations 0.28 eV (22%) too high. In rev-vdW-DF2, 29 differences between them of over 0.2 eV (0.87 on average) were 58% off, and 86% had the right sign. So rev-vdW-DF2 missed our pass mark (0.2 eV and 25%, with differences under 50% off and 85% right in sign). RPBE met it. Trends between faces are barely tested. No measured case had a halogen, a precursor or a large ligand, or was on Mo or a silicide. In all 26 whole reactions that were checked against tabulated enthalpies (of metal halides, carbonyls and RuO₄), all four methods put the way from the gaseous precursor to the film too far uphill, by a mean 1.6 to 1.9 eV a molecule (47% to 57% of the mean size). Their spread doesn't show this error, and how it's shared among the steps is unknown."], "members": [{"member": "CsCl-type RuSi(110)", "rev-vdW-DF2": 1.7, "r²SCAN+rVV10": 1.88, "optB88-vdW": 1.78, "RPBE": 2.01}, {"member": "Ru(0001)", "note": "Ru(cyclo[CCHCHCHCHCH])* has a ring that lies on the slab, and holds its Ru by only one carbon, so it's well on the way to splitting.", "rev-vdW-DF2": 1.15, "r²SCAN+rVV10": 1.17, "optB88-vdW": 1.27, "RPBE": 1.44}, {"member": "Ru(10-11)", "note": "Ru(C6H6)* has a ring that lies on the slab, and holds its Ru by only one carbon, so it's well on the way to splitting. Ru(cyclo[CCHCHCHCHCH])* has a ring that lies on the slab, and holds its Ru by only one carbon, so it's well on the way to splitting.", "rev-vdW-DF2": 0.79, "r²SCAN+rVV10": 0.8, "optB88-vdW": 0.86, "RPBE": 0.68}, {"member": "Ru(10-15)", "note": "Ru(cyclo[CCHCHCHCHCH])* has a ring that lies on the slab, and holds its Ru by only one carbon, so it's well on the way to splitting. ", "rev-vdW-DF2": 0.85, "r²SCAN+rVV10": 0.84, "optB88-vdW": 0.99, "RPBE": 1.18}, {"member": "RuAl(100)", "rev-vdW-DF2": 2.2, "r²SCAN+rVV10": 2.41, "optB88-vdW": 2.23, "RPBE": 2.36}, {"member": "RuAl(110)", "note": "Ru(cyclo[CCHCHCHCHCH])* has a ring that lies on the slab, and holds its Ru by only one carbon, so it's well on the way to splitting.", "rev-vdW-DF2": 0.88, "r²SCAN+rVV10": 0.84, "optB88-vdW": 1.02, "RPBE": 1.38}], "agreement": {"margin": 0.05, "all methods but RPBE": {"on_each_member's_sign": {"agree": 6, "disagree": 0}, "on_each_pair's_order": {"agree": 12, "disagree": 0, "too_close_to_tell": 3}}, "all methods": {"on_each_member's_sign": {"agree": 6, "disagree": 0}, "on_each_pair's_order": {"agree": 12, "disagree": 0, "too_close_to_tell": 3}}, "r²SCAN+rVV10 against rev-vdW-DF2": {"on_each_member's_sign": {"agree": 6, "disagree": 0}, "on_each_pair's_order": {"agree": 12, "disagree": 0, "too_close_to_tell": 3}, "mean_difference": 0.0617, "mean_absolute_difference_as_percent_of_the_mean_size": 6.2, "mean_absolute_difference_in_changes_between_members_as_percent_of_their_mean_size": 18.5}, "optB88-vdW against rev-vdW-DF2": {"on_each_member's_sign": {"agree": 6, "disagree": 0}, "on_each_pair's_order": {"agree": 14, "disagree": 0, "too_close_to_tell": 1}, "mean_difference": 0.0967, "mean_absolute_difference_as_percent_of_the_mean_size": 7.7, "mean_absolute_difference_in_changes_between_members_as_percent_of_their_mean_size": 8.1}, "RPBE against rev-vdW-DF2": {"on_each_member's_sign": {"agree": 6, "disagree": 0}, "on_each_pair's_order": {"agree": 14, "disagree": 0, "too_close_to_tell": 1}, "mean_difference": 0.247, "mean_absolute_difference_as_percent_of_the_mean_size": 22.5, "mean_absolute_difference_in_changes_between_members_as_percent_of_their_mean_size": 36.3}}}]}